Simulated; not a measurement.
{"formula": "Na2CePaSe4", "space_group": "P2/m", "property": "relaxed structure and formation energy", "method": {"name": "r²SCAN+rVV10", "program": "dft", "known_error": "On compounds of Pa to Cm in our tests, with or without rVV10, it missed over 50 measured formation enthalpies by 0.07 to 0.08 eV per atom and 147 volumes by 2.2% on average. Its competing phases and elements may have used any of our builds. Put on one zero, their energies agreed within 0.13 meV per atom in nine of ten, but about one magnetic run in fifty ended in another state."}, "notes": ["A learned potential took the relaxation's first steps, and DFT finished it. No distortion of lower symmetry was looked for, except any that an order of spins or orbitals brings, so the crystal may be unstable against one.", "The hull is built from a list of measured and predicted phases of these elements, in the same method. Most of those were relaxed by a learned potential and then loosely by DFT, which in a few left the potential's cell as it was.", "In our tests the cohesive energies of Th to Cm missed by up to 1 eV per atom.", "The states at the Fermi level are averaged over about 0.1 eV.", "A label such as Na1 counts that element's sites, in the structure's order.", "The formation energy is relative to bcc Na, fcc Ce, tetragonal Pa and trigonal Se.", "Our list of phases has no other structure of this formula, so none was compared.", "Few compounds of Pa have been made, so a missing competing phase is likelier than usual.", "r²SCAN leaves the 4f electron of trivalent Ce at the Fermi level, which can make an insulator a metal. A partly filled 4f shell has several states in r²SCAN, and a calculation can end in one that is up to 0.1 eV per atom above the lowest.", "A partly filled 5f shell has several states in r²SCAN, and a calculation can end in one that is up to 0.1 eV per atom above the lowest, with another gap and another ranking of the magnetic orders.", "The moments on protactinium are the spins alone, without the orbital moment, which opposes the spin and is usually as large or larger. The real moments on protactinium, and their order, may be quite different, or they may vanish.", "Protactinium has no stable isotope, so this crystal is radioactive.", "r²SCAN puts the filled 5f levels of protactinium too high and the empty ones too low, which can close a gap, and then makes its magnetic order unreliable.", "r²SCAN+rVV10 can give a metal moments that are too large, or that the real one lacks, and can choose the wrong order.", "The moment on Ce is the spin alone, without the orbital moment, which opposes the spin and is usually larger."], "caution": "Some of these results are doubtful; see the notes after them.", "structure": {"cell": {"a": 7.348, "b": 4.205, "c": 7.334, "beta": 109.43}, "sites": [["Na", "1a", 0, 0, 0], ["Na", "1e", 0.5, 0.5, 0], ["Ce", "1f", 0, 0.5, 0.5], ["Pa", "1g", 0.5, 0, 0.5], ["Se", "2m", 0.2545, 0, 0.7429], ["Se", "2n", 0.2587, 0.5, 0.2587]], "relaxed_in": "r²SCAN+rVV10", "before_relaxation": {"source": "a calculated one from the Alexandria database", "space_group": "P2/m", "cell": {"a": 7.276, "b": 4.167, "c": 7.49, "beta": 108.67}, "sites": [["Na", "1a", 0, 0, 0], ["Na", "1e", 0.5, 0.5, 0], ["Ce", "1f", 0, 0.5, 0.5], ["Pa", "1g", 0.5, 0, 0.5], ["Se", "2m", 0.2547, 0, 0.7384], ["Se", "2n", 0.2608, 0.5, 0.2632]]}}, "values": {"formation_energy_eV_per_atom": -1.705, "energy_above_hull_meV_per_atom": 31, "cohesive_energy_eV_per_atom": 4.74, "band_gap_eV": 0.0, "states_at_fermi_level_per_eV_per_atom": 0.34, "unenhanced_sommerfeld_coefficient_mJ_per_K2_per_mol_of_atoms": 0.79, "density_g_per_cm3": 5.7, "volume_Å3_per_atom": 26.71, "magnetic_order": "ferromagnetic", "kind_of_order_is_decided_in_this_method": false, "net_moment_μB_per_formula_unit": 3.0, "formation_energy_with_spin_orbit_eV_per_atom": -1.698, "band_gap_with_spin_orbit_eV": 0.0, "states_at_fermi_level_with_spin_orbit_per_eV_per_atom": 0.42, "dimensions_of_bonding": 3, "is_polar": false, "nearest_neighbours_Å": {"Pa–Se": 2.93, "Ce–Se": 2.98, "Na–Se": 2.99}, "neighbours": {"Na1": "6 Se (4 at 3.04 and 2 at 3.07 Å) [NaSe₆ octahedron]", "Na2": "6 Se (4 at 2.99 and 2 at 3.00 Å) [NaSe₆ octahedron]", "Ce": "6 Se (4 at 2.98 and 2 at 3.00 Å) [CeSe₆ octahedron]", "Pa": "6 Se at 2.93 Å [PaSe₆ octahedron]", "Se1": "1 Pa at 2.93 Å, 2 Ce at 2.98 Å and 3 Na (2 at 2.99 and 1 at 3.07 Å)", "Se2": "2 Pa at 2.93 Å, 1 Ce at 3.00 Å and 3 Na (1 at 3.00 and 2 at 3.04 Å)"}, "lowest_mixture_of_other_formulas": [{"formula": "NaCeSe2", "space_group": "R-3m", "share_of_atoms": 0.5, "formation_energy_eV_per_atom": -1.948, "structure_is_from": "the Materials Project"}, {"formula": "Na2PaSe3", "space_group": "C2/m", "share_of_atoms": 0.375, "formation_energy_eV_per_atom": -1.581, "structure_is_from": "OQMD"}, {"formula": "PaSe", "space_group": "C2/m", "share_of_atoms": 0.125, "formation_energy_eV_per_atom": -1.358, "structure_is_by_analogy": true}], "energy_above_that_mixture_meV_per_atom": 31}, "notes_on_the_results": {"notes": ["The values with spin–orbit coupling rest on a further run, with no atom moved and the spins started along c. All the others leave it out. With Pa to Cm we haven't tested the coupling's effect on the formation energy against measurement, and it can differ much between functionals and between programs. The coupling's change in the states at the Fermi level is only rough, above all near a band's edge, since its tetrahedra aren't corrected for the bands' curvature.", "Through its 6 Se, Na1 shares edges with 6 Na, 4 Ce and 2 Pa, and corners with 6 Pa. Through its 6 Se, Na2 shares edges with 6 Na, 2 Ce and 4 Pa, and corners with 6 Ce. Through its 6 Se, Ce shares edges with 6 Na, 2 Ce and 4 Pa, and corners with 6 Na. Through its 6 Se, Pa shares edges with 6 Na, 4 Ce and 2 Pa, and corners with 6 Na.", "The magnetic order is undecided, since the lowest states are too close to rank with confidence.", "The search for the ground state has two passes, and its times and messages cover both. That descent is used where it ends clearly lower. The competing phases had no such descent, so a magnetic one may have a lower state too, which would raise the crystal against it.", "The filling of the orbitals can lower the symmetry, and so split sites and k-points that would be equivalent. The space group, polarity and names of k-points here are those of the structure with any slight distortion averaged out."]}, "run_times": {"relaxation_and_ground_state": ["The learned potential PET-MAD, first guess at the structure, which DFT may not use (8 atoms): 7 s on 4 vCPUs (AMD EPYC).", "r²SCAN+rVV10 single point, 13 runs (spin-polarised): from 95 s (8 atoms, 50 k-points) to 25 min (16 atoms, 216 k-points) on 4 vCPUs (Intel Xeon), summing to 89 min.", "r²SCAN+rVV10 single point, 15 runs (spin-polarised): from 41 s (8 atoms, 144 k-points, light settings) to 6.5 min (8 atoms, 420 k-points) on 16 vCPUs (Intel Xeon), summing to 32 min.", "r²SCAN+rVV10 relaxation, 2 runs (spin-polarised): 4.9 min (8 atoms, 200 k-points, 6 steps) and 8.3 min (16 atoms, 100 k-points, 4 steps) on 16 vCPUs (Intel Xeon).", "r²SCAN+rVV10 relaxation (8 atoms, 200 k-points, spin-polarised, 6 steps): 13 min on 4 vCPUs (Intel Xeon).", "r²SCAN+rVV10 single point (8 atoms, 144 k-points, light settings): 19 s on 4 vCPUs (Intel Xeon).", "r²SCAN+rVV10 single point, 2 runs (16 atoms, spin-polarised, light settings): 31 s (96 k-points) and 39 s (72 k-points) on 16 vCPUs (Intel Xeon).", "r²SCAN+rVV10 search for the lowest filling of the orbitals, 15 runs (spin-polarised): from 1.8 min (8 atoms, 144 k-points, light settings) to 8.6 min (16 atoms, 216 k-points) on 4 vCPUs (Intel Xeon), summing to 59 min.", "r²SCAN+rVV10 relaxation (8 atoms, 200 k-points, spin-polarised, 6 steps): 4.3 min on 4 vCPUs (Intel Xeon).", "r²SCAN+rVV10 single point, 3 runs (light settings): from 58 s (8 atoms, 144 k-points) to 2.5 min (16 atoms, 96 k-points, spin-polarised) on 4 vCPUs (Intel Xeon), summing to 4.6 min.", "r²SCAN+rVV10 single point, with its SCF unconverged (16 atoms, 100 k-points, spin-polarised, light settings): 14 min on 4 vCPUs (Intel Xeon).", "r²SCAN+rVV10 single point with band energies, 2 runs (8 atoms, 432 k-points, spin-polarised): 11 min (bands at 10 k-points) and 19 min (bands at 299 k-points) on 4 vCPUs (Intel Xeon).", "r²SCAN+rVV10 search for the lowest filling of the orbitals with band energies, 2 runs (8 atoms, 432 k-points, spin-polarised): 5.6 min (bands at 10 k-points) and 7.4 min (bands at 299 k-points) on 4 vCPUs (Intel Xeon).", "r²SCAN+rVV10 single point with density of states (8 atoms, 96 k-points, 768-point k-mesh for the density of states, spin-polarised): 5.7 min on 4 vCPUs (Intel Xeon).", "r²SCAN+rVV10 search for the lowest filling of the orbitals with density of states (8 atoms, 96 k-points, 768-point k-mesh for the density of states, spin-polarised): 1.9 min on 4 vCPUs (Intel Xeon).", "r²SCAN+rVV10+SOC single point with density of states (8 atoms, 96 k-points, 768-point k-mesh for the density of states): 11 min on 16 vCPUs (Intel Xeon).", "r²SCAN+rVV10+SOC search for the lowest filling of the orbitals with density of states (8 atoms, 96 k-points, 768-point k-mesh for the density of states): 2.5 min on 16 vCPUs (Intel Xeon).", "Together these used 32 vCPU-hours."]}}